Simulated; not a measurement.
{"formula": "BaSn4Te5", "space_group": "Immm", "property": "large polarons", "method": {"name": "r²SCAN+rVV10, by Fröhlich's model and Feynman's solution of it, from the band masses, the Born charges and the vibrations at Γ, with the response to a field in r²SCAN", "program": "dft", "known_error": "In our tests on six simple semiconductors and halides, the electrons' coupling lay within 20% of the value that follows from measurements in five (listed by Devreese, arXiv:cond-mat/0004497) and was half of it in CuCl (whose measured phonon we took from memory), and holes, edges of d or f bands and compounds of Pb, Bi or Po weren't tested."}, "notes": ["The values leave out spin–orbit coupling.", "The remaining notes are on the crystal's structure and ground state.", "Without spin–orbit coupling, a narrow gap in r²SCAN+rVV10 of a compound of Sb, Te, Hg or Tl can be too wide as well as too narrow.", "With spin–orbit coupling a gap in r²SCAN+rVV10 is usually too narrow, so it needn't be nearer the real one than the gap without."], "caution": "Some of these results are doubtful; see the notes after them.", "values": {"electron_frohlich_coupling": null, "electron_polaron_binding_meV": null, "electron_polaron_mass_m_e": null, "hole_frohlich_coupling": null, "hole_polaron_binding_meV": null, "hole_polaron_mass_m_e": null, "mean_longitudinal_polar_phonon_meV": null}, "structure": {"cell": {"a": 4.562, "b": 6.501, "c": 23.077}, "sites": [["Ba", "2a", 0, 0, 0], ["Sn", "4i", 0, 0, 0.2038], ["Sn", "4i", 0, 0, 0.3976], ["Te", "2d", 0.5, 0, 0.5], ["Te", "4j", 0.5, 0, 0.1108], ["Te", "4j", 0.5, 0, 0.3025]], "relaxed_in": "r²SCAN+rVV10", "starting_structure": "a calculated one from the Alexandria database"}, "ground_state": {"method": "r²SCAN+rVV10", "program": "dft", "energy_above_hull_meV_per_atom": 51, "magnetic_order": "none"}, "notes_on_the_results": {"notes": ["A vibration at Γ is imaginary, at 51i cm⁻¹, so the crystal would distort. That vibration's kinetic energy is 52% Te and 47% Sn. The model can't be solved with that vibration. ε∞, which doesn't depend on the vibrations, is 26.30."]}, "run_times": {"this_property": ["r²SCAN+rVV10 finite-difference Γ-point phonons with their ground state (10 atoms, 120 k-points): 3.2 min on 16 vCPUs (Intel Xeon).", "r²SCAN DFPT permittivity and Born charges with their ground state (10 atoms, 120 k-points, 540-point k-mesh for the density and further k-points of its own for the field's response): 5.9 min on 16 vCPUs (AMD EPYC).", "r²SCAN+rVV10 single point with band energies, 2 runs (10 atoms, 60 k-points): 13 s (bands at 99 k-points) and 30 s (bands at 91 k-points) on 16 vCPUs (Intel Xeon).", "r²SCAN+rVV10 single point with band energies, 6 runs (10 atoms, 60 k-points): from 7 s (bands at 1 k-point) to 27 s (bands at 17 k-points) on 4 vCPUs, summing to 1.7 min.", "Together these used 2.7 vCPU-hours."]}}